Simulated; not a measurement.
{"formula": "V3CoNi12", "space_group": "P4/mmm", "property": "electric field gradients and quadrupole couplings", "method": {"name": "r²SCAN", "program": "our DFT code", "known_error": "In our tests on 74 crystals, none a known magnet or with a U, 83 quadrupole couplings lay typically 10% from the measured ones, but small ones can be far off, and in four salts with nearly degenerate d orbitals Fe's Mössbauer splittings were mostly 1.6 to 3 times too large."}, "notes": ["The gradients are for atoms at rest. Vzz is the tensor's principal value of largest size. A coupling is the size of eQVzz/h, for the isotope's tabulated quadrupole moment Q (Stone, IAEA, INDC(NDS)-0833, 2021). A site's number counts its element's sites in the structure's order.", "The gradients are those of the magnetic state, whose order, uneven filling of the orbitals or slight distortion can give a site a gradient or an asymmetry that the structure's symmetry forbids. Where it makes a site's atoms differ, the largest is given. An NQR line leaves out the hyperfine field of that order, which would split it.", "The remaining notes are on the crystal's structure and ground state.", "r²SCAN puts the magnetic metals Cr, Fe and Co too low in energy beside many of their compounds, so one that has been made can seem unstable, most of all where that element is among its competing phases.", "r²SCAN can give a metal moments that are too large, or that the real one lacks, and can choose the wrong order."], "caution": "Some of these results are doubtful; see the notes after them.", "structure": {"cell": {"a": 3.516, "c": 14.049}, "sites": [["V", "1a", 0, 0, 0], ["V", "2g", 0, 0, 0.2562], ["Co", "1b", 0, 0, 0.5], ["Ni", "1c", 0.5, 0.5, 0], ["Ni", "1d", 0.5, 0.5, 0.5], ["Ni", "2h", 0.5, 0.5, 0.2487], ["Ni", "4i", 0, 0.5, 0.1257], ["Ni", "4i", 0, 0.5, 0.3733]], "relaxed_in": "r²SCAN", "starting_structure": "a calculated one from the Alexandria database"}, "values": {"sites": {"V1": {"Vzz_1e21_V_per_m2": 0.85, "asymmetry": 0.0, "Vzz_axis": "along c", "isotope": "51V", "quadrupole_coupling_size_MHz": 1.06, "highest_NQR_line_MHz": 0.228}, "V2": {"Vzz_1e21_V_per_m2": -0.01}, "Co": {"Vzz_1e21_V_per_m2": -3.91, "asymmetry": 0.0, "isotope": "59Co", "quadrupole_coupling_size_MHz": 39.7, "highest_NQR_line_MHz": 8.52}, "Ni1": {"Vzz_1e21_V_per_m2": -3.08, "asymmetry": 0.0, "isotope": "61Ni", "quadrupole_coupling_size_MHz": 12.1, "highest_NQR_line_MHz": 6.04}, "Ni2": {"Vzz_1e21_V_per_m2": -2.45, "asymmetry": 0.0, "isotope": "61Ni", "quadrupole_coupling_size_MHz": 9.58, "highest_NQR_line_MHz": 4.79}, "Ni3": {"Vzz_1e21_V_per_m2": -3.54, "asymmetry": 0.0, "isotope": "61Ni", "quadrupole_coupling_size_MHz": 13.9, "highest_NQR_line_MHz": 6.94}, "Ni4": {"Vzz_1e21_V_per_m2": -3.0, "asymmetry": 0.05, "isotope": "61Ni", "quadrupole_coupling_size_MHz": 11.7, "highest_NQR_line_MHz": 5.87}, "Ni5": {"Vzz_1e21_V_per_m2": -3.04, "asymmetry": 0.14, "isotope": "61Ni", "quadrupole_coupling_size_MHz": 11.9, "highest_NQR_line_MHz": 5.97}}}, "ground_state": {"method": "r²SCAN", "program": "our DFT code", "energy_above_hull_meV_per_atom": 47, "magnetic_order": "ferrimagnetic", "kind_of_order_is_decided_in_this_method": false}, "notes_on_the_results": {"notes": ["By Löwdin's projections, V1's d orbitals hold 3.96 electrons, and dxy + dx²−y² − (dxz + dyz)/2 − dz² is +0.03, with z along the axis of Vzz; V2's d orbitals hold 3.96 electrons, and dxy + dx²−y² − (dxz + dyz)/2 − dz² is +0.01, with z along the axis of Vzz. These counts move charge from anions to cations, so they compare only between sites with like neighbours, and to about 0.03 electron. A positive imbalance makes Vzz more positive, but uneven p orbitals, which aren't counted, often outweigh it.", "The gradient at Ni1, Ni2, Ni3, Ni4 and Ni5 is less sure than the known error says. In our repeats of gradients over 0.3 × 10²¹ V/m² that passed our other checks, our DFT code's and VASP's sizes differed by over a quarter at 17 of 48 sites of Ni and 12 of 44 of Ir, against 4% of all others.", "At Co, Ni1, Ni2, Ni3, Ni4 and Ni5, a coarser mesh of k-points may change the gradient by up to a quarter, or by 0.04 × 10²¹ V/m² where it is small.", "At V2 the asymmetry comes out as 0.00, with Vzz along c, and 51V's coupling and highest NQR line as 0.016 and 0.004 MHz. Only Vzz is given as a value, and it shows only that the gradient is near zero, since in a metal so small a one may be mostly the k-mesh's noise.", "The remaining notes are on the crystal's structure and ground state.", "The magnetic order is undecided, since the lowest states are too close to rank with confidence."]}, "run_times": {"this_property": ["Our DFT code, r²SCAN single point with electric field gradients, 2 runs (16 atoms, spin-polarised): 73 s (512 k-points) and 2.4 min (1,014 k-points) on 16 vCPUs (Intel Xeon).", "Our DFT code, r²SCAN single point (16 atoms, 1,568 k-points, spin-polarised): 3.5 min on 16 vCPUs (Intel Xeon).", "Together these used 1.9 vCPU-hours."]}}